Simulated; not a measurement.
{"property": "energy of a planar fault", "host": "Zn", "host_structure": "hcp", "fault": "I1 stacking fault on (0 0 0 1)", "series": ["The I1 stacking fault on (0 0 0 1) in hcp crystals", "Planar faults in hcp Zn"], "definition": "The energy is the excess over the perfect crystal, for each unit of the fault's area.", "method": "r²SCAN, with plane waves and PAW, in a periodic cell of 11 atoms with no vacuum, and one fault in its 27 Å. The stacking defines the structure, so none was searched for. The atoms and the cell relaxed along the normal, keeping the threefold symmetry. The plane waves faded out smoothly about a cutoff of 360 eV, with Gaussian smearing of 0.2 eV, and energies are taken to zero width. The k-mesh was 43×43×4 (generalised), shifted off Γ. The DFT code's search for lower electronic states ran on each final structure, and included magnetic ones. PBEsol, RPBE and LDA repeated it as single points on r²SCAN's structures, at 300, 300 and 300 eV. The structures were scaled by 0.995 for PBEsol, 1.032 for RPBE and 0.981 for LDA, which brings the pure host to that functional's own volume. There is no spin–orbit coupling, and no vibration or temperature. Neighbours are listed out to 3.18 Å, or to 1.22 times the nearest one's distance if that is more.", "known_errors": "Against measured intrinsic faults in eight fcc metals, three of them from compilations, the median error was 7% (11 mJ/m²) in r²SCAN, 9% in PBEsol and 21% in RPBE. Other stackings weren't checked, nor any hcp metal but Co. Cells half as long again moved 14 faults' energies by 1.2 mJ/m² (0.5%) on average, and at most by 9 (2.5%). A metal's expansion is an estimate, corrected by its leftover stress and a guessed stiffness, and can differ by 0.05 Å from its relaxed structure's.", "fault_energy_mJ_per_m2": {"r2SCAN": 55.0, "PBEsol": 57.8, "RPBE": 41.8, "LDA": 59.0}, "agreement": "The methods agree on the sign. They span 17.2, or 32% of their mean size.", "at_the_fault_r2SCAN": {"energy_for_each_cell_of_the_plane_meV": 20.1, "area_of_that_cell_ang2": 5.87, "expansion_along_the_normal_ang": 0.07, "before_relaxing_mJ_per_m2": 57.0, "layers_by_cubic_or_hexagonal_stacking": "hhhhhchhhhh", "nearest_inequivalent_atoms": [{"element": "Zn", "height_ang": -4.97, "stacking": "hexagonal", "neighbours_ang": "6 Zn at 2.604, 6 Zn at 2.886", "bader_charge_e": 0.0}, {"element": "Zn", "height_ang": -2.5, "stacking": "hexagonal", "neighbours_ang": "6 Zn at 2.604, 3 Zn at 2.886, 3 Zn at 2.920", "bader_charge_e": 0.0}, {"element": "Zn", "height_ang": 0.0, "stacking": "cubic", "neighbours_ang": "6 Zn at 2.604, 6 Zn at 2.920", "bader_charge_e": 0.0}]}, "perfect_crystal_r2SCAN": {"space_group": "P6_3/mmc (194)", "unstrained_cell_to_which_the_indices_refer": {"a_ang": 2.604, "b_ang": 2.604, "c_ang": 4.93, "alpha": 90.0, "beta": 90.0, "gamma": 120.0}, "bulk_modulus_at_fixed_shape_and_sites_GPa": 91, "atoms": [{"element": "Zn", "neighbours_ang": "6 Zn at 2.604, 6 Zn at 2.887", "bader_charge_e": 0.0}]}, "structure_r2SCAN": {"space_group": "R-3m (166)", "cell_ang": [[2.604, 0.0, 0.0], [1.302, 2.255, 0.0], [-1.302, 0.752, 27.18]], "atoms_ang": ["Zn 0.000 0.000 -0.033", "Zn 1.302 0.752 2.431", "Zn 1.302 2.255 4.894", "Zn 1.302 0.752 7.358", "Zn 1.302 2.255 9.821", "Zn 1.302 0.752 12.324", "Zn 0.000 1.504 14.827", "Zn 1.302 0.752 17.291", "Zn 0.000 1.504 19.754", "Zn 1.302 0.752 22.217", "Zn 0.000 1.504 24.682"]}, "run_times": ["r²SCAN relaxation of the perfect crystal, in the DFT code (2 atoms): 13 s on 8 vCPUs (AMD EPYC).", "r²SCAN relaxation of a fault, with single points of it and of the perfect crystal, in the DFT code (11 atoms): 226 s on 16 vCPUs (AMD EPYC 9755).", "PBEsol search for the perfect crystal's volume, in the DFT code (2 atoms): 23 s on 8 vCPUs (Intel Xeon).", "PBEsol single points on r²SCAN's structures, in the DFT code (11 atoms): 68 s on 16 vCPUs (AMD EPYC 9755).", "RPBE search for the perfect crystal's volume, in the DFT code (2 atoms): 33 s on 8 vCPUs (Intel Xeon).", "RPBE single points on r²SCAN's structures, in the DFT code (11 atoms): 86 s on 16 vCPUs (AMD EPYC 9755).", "LDA search for the perfect crystal's volume, in the DFT code (2 atoms): 23 s on 8 vCPUs (Intel Xeon).", "LDA single points on r²SCAN's structures, in the DFT code (11 atoms): 59 s on 16 vCPUs (Intel Xeon 6975P-C)."]}